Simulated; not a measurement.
{"formula": "CdZnTe2", "space_group": "Cm", "property": "point defect", "of": {"defect": "interstitial H"}, "method": {"name": "HSE06 supercell at one k-point, with the atoms held where r²SCAN+rVV10 left them after a search in PBEsol, and corrected for its size", "program": "VASP 6.6.1, with our DFT code for the band gap and the permittivities, and pydefect 0.10.1 for the correction", "known_error": "Hydrogen's levels were 0.09 eV from measured ones on average in eight semiconductors."}, "notes": ["Charges from +1 to −1 were calculated, in a supercell of 48 atoms whose images lie 10.6 Å apart. There, at one mean-value k-point, away from Γ, VASP relaxed eleven defect structures with PBEsol, and then, with r²SCAN+rVV10, the best at each charge that the defect held. A relaxation stops, often at its first step in the second functional, once it is predicted to gain under 4 meV more in the first or 8 meV in the second, and that gain is counted. One that runs out of steps may have up to 50 meV left. The size correction (after Kumagai and Oba) uses a static permittivity of 10.0 to 10.6 by axis.", "Only its likeliest places were calculated, so a lower one may have been missed. Only the nearest neighbours are listed, so longer bonds may be left out.", "The remaining notes are on the crystal's structure and ground state.", "The gap in r²SCAN+rVV10 is typically 20 to 30% too narrow, by our tests.", "With spin–orbit coupling a gap in r²SCAN+rVV10 is usually too narrow, so it needn't be nearer the real one than the gap without."], "structure": {"cell": {"a": 16.469, "b": 4.433, "c": 7.714, "beta": 117.39}, "sites": [["Cd", "2a", 0, 0, 0], ["Cd", "2a", 0.2414, 0, 0.9093], ["Zn", "2a", 0.4921, 0, 0.4873], ["Zn", "2a", 0.7496, 0, 0.4172], ["Te", "2a", 0.0501, 0, 0.6985], ["Te", "2a", 0.3097, 0, 0.3185], ["Te", "2a", 0.5676, 0, 0.248], ["Te", "2a", 0.8088, 0, 0.7966]], "relaxed_in": "r²SCAN+rVV10", "starting_structure": "a calculated one from the Alexandria database"}, "values": {"host_band_gap_eV": 1.84, "stable_charges": [1, -1], "transition_levels": [{"charges": "+1/-1", "above_valence_band_eV": 1.01, "below_conduction_band_eV": 0.83}]}, "ground_state": {"method": "r²SCAN+rVV10", "program": "our DFT code", "energy_above_hull_meV_per_atom": 19, "magnetic_order": "none"}, "notes_on_the_results": {"notes": ["VASP then ran HSE06 on four of the defect's structures and on the perfect cell, with the atoms held. Those are the states that were stable in r²SCAN or might become so, and the hybrid hasn't tested any other charge. The valence-band top is the perfect cell's highest level, moved by r²SCAN's step from its k-point to the true top, and the gap of 1.8 eV is HSE06's by our DFT code. These values leave out spin–orbit coupling, which narrows the ground state's gap by 0.25 eV.", "As the Fermi level rises through the gap, the defect's charge goes from +1 to −1. (+1/−1) lies 1.01 eV above the valence-band top and 0.83 eV below the conduction-band bottom. It takes more than one electron at once (negative U), and there the charge 0 lies 0.30 eV higher.", "Counting from the valence-band top, the study from r²SCAN+rVV10's energies, in the same gap, has (+1/−1) at 0.83 eV.", "At a charge of +1, it has 1 Te at 1.70 Å. At a charge of −1, it has 1 Zn at 1.57 Å, and one Zn atom has moved 1.2 Å towards it.", "The remaining notes are on the crystal's structure and ground state.", "Another structure of this formula, one from the Materials Project in space group I-42d, lies 15 meV per atom below the crystal."]}, "run_times": {"this_property": ["Our DFT code, r²SCAN single point, 2 runs (8 atoms): 11 s (45 k-points) and 26 s (160 k-points) on 4 vCPUs (AMD EPYC).", "Our DFT code, r²SCAN single point with band energies, 2 runs (8 atoms, 45 k-points): 12 s (bands at 5 k-points) and 32 s (bands at 92 k-points) on 4 vCPUs (AMD EPYC).", "Our DFT code, HSE06 single point (8 atoms, 72 k-points): 2.5 min on 16 vCPUs (AMD EPYC).", "Our DFT code, r²SCAN single point with band energies (8 atoms, 80 k-points, bands at 4 k-points): 19 s on 4 vCPUs (AMD EPYC).", "Our DFT code, r²SCAN DFPT Γ-point phonons, permittivity and Born charges with their ground state (8 atoms, 96 k-points, 450-point k-mesh for the density and further k-points of its own for the field's response): 2.1 min on 16 vCPUs (AMD EPYC).", "pydefect, finite-size charge corrections, 17 runs: 2 to 3 s each on 4 vCPUs (AMD EPYC), summing to 39 s.", "Its runs, timed or not, include those on the perfect crystal, and the semilocal search for the defect's structures."]}}